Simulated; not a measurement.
{"formula": "LaTaO4", "space_group": "Cmc2_1", "property": "phonon spectrum", "method": {"name": "harmonic phonons by finite displacements in r²SCAN", "program": "Our DFT code for the forces and phonopy 4.13 for the interpolation, with our own scripts for the force constants and sums", "known_error": "In our tests of r²SCAN, 11 of 136 crystals with a measured structure had an imaginary mode, and in 7 crystals whose lowest mode was at 20i to 73i cm⁻¹, VASP's lay within 9 cm⁻¹ of it."}, "notes": ["The force constants are from frozen waves at 12 distinct wavevectors, on a superlattice that is at least 11 Å across.", "The LO–TO splitting is from Born charges and ε∞ found by perturbation theory in our DFT code with r²SCAN.", "The optical frequencies at Γ are without the shift of the longitudinal modes.", "The zone's boundary is listed only where a wave doubles the cell.", "The dispersion's lines are in the reciprocal axes of the conventional cell, and run from Γ up to the wave that doubles the primitive cell. A point with * is interpolated, which is least sure for the lowest branches, and can make a real mode imaginary. At ζ = 0 the longitudinal modes have their shift for that direction. A mode with * that lies below the lowest calculated one may be the interpolation's own error.", "A negative frequency is an imaginary one.", "Wavevectors q are in the reciprocal axes of the conventional cell. After ≡ comes the shortest equivalent one.", "The values leave out spin–orbit coupling.", "The remaining notes are on the crystal's structure and ground state.", "In a wide-gap oxide of Ti, V, Nb, Ta, Mo or W, the gap in r²SCAN is typically 0 to 15% below the measured edge of absorption, by our tests."], "caution": "Some of these results are doubtful; see the notes after them.", "values": {"has_imaginary_modes": true, "most_imaginary_frequency_cm-1": -23, "most_imaginary_at": "q = (1/2, 1/2, 0)", "highest_frequency_cm-1": 901, "optical_frequencies_at_gamma_cm-1": [54, 78, 93, 95, 112, 123, 127, 149, 155, 160, 233, 243, 250, 256, 276, 288, 304, 325, 325, 336, 342, 366, 384, 424, 446, 500, 509, 567, 580, 659, 663, 729, 828], "highest_longitudinal_frequency_at_gamma_cm-1": 851, "frequencies_at_zone_boundary_cm-1": {"q = (1/2, 1/2, 0)": [-23, 53, 80, 98, 99, 116, 120, 127, 146, 154, 187, 202, 210, 220, 234, 260, 279, 284, 291, 301, 348, 383, 393, 397, 413, 415, 464, 471, 519, 532, 610, 629, 640, 651, 876, 901], "q = (1, 0, 0) ≡ (0, 1, 0)": [40, 47, 52, 69, 88, 92, 105, 113, 114, 127, 158, 167, 175, 236, 242, 261, 272, 287, 289, 291, 313, 321, 349, 363, 387, 398, 443, 478, 493, 563, 583, 590, 666, 727, 732, 851], "q = (1/2, 1/2, 1/2)": [44, 44, 70, 70, 108, 108, 124, 124, 154, 154, 187, 187, 209, 209, 245, 245, 274, 274, 336, 336, 374, 374, 399, 399, 405, 405, 475, 475, 514, 514, 609, 609, 650, 650, 888, 888], "q = (0, 0, 1/2)": [59, 59, 62, 62, 97, 97, 105, 105, 120, 120, 152, 152, 206, 206, 249, 249, 280, 280, 291, 291, 327, 327, 374, 374, 396, 396, 465, 465, 520, 520, 575, 575, 660, 660, 814, 814], "q = (1, 0, 1/2) ≡ (0, 1, 1/2)": [62, 62, 70, 70, 90, 90, 92, 92, 139, 139, 167, 167, 191, 191, 231, 231, 298, 298, 301, 301, 315, 315, 364, 364, 389, 389, 449, 449, 536, 536, 575, 575, 652, 652, 816, 816]}, "dispersion_cm-1": {"(ζ, 0, 0)": {"ζ = 0": [0, 0, 0, 54, 78, 93, 100, 112, 123, 127, 149, 160, 233, 243, 250, 256, 275, 276, 288, 325, 325, 336, 342, 366, 381, 424, 446, 450, 500, 509, 567, 659, 663, 729, 782, 828], "ζ = 5/12*": [-31, 70, 75, 82, 103, 107, 124, 130, 146, 156, 186, 193, 215, 219, 244, 251, 274, 280, 290, 299, 359, 373, 393, 399, 403, 418, 471, 471, 507, 527, 615, 633, 636, 656, 873, 896], "ζ = 1/2*": [-26, 66, 82, 83, 104, 116, 121, 126, 144, 156, 186, 195, 218, 220, 235, 259, 280, 280, 292, 297, 356, 381, 384, 406, 410, 418, 465, 468, 518, 533, 611, 628, 640, 651, 876, 901], "ζ = 1": [40, 47, 52, 69, 88, 92, 105, 113, 114, 127, 158, 167, 175, 236, 242, 261, 272, 287, 289, 291, 313, 321, 349, 363, 387, 398, 443, 478, 493, 563, 583, 590, 666, 727, 732, 851]}, "(0, ζ, 0)": {"ζ = 0": [0, 0, 0, 54, 93, 95, 105, 112, 123, 137, 149, 155, 183, 233, 247, 256, 276, 276, 288, 304, 325, 325, 342, 358, 384, 404, 424, 500, 503, 567, 580, 591, 659, 729, 731, 851], "ζ = 1/2*": [23, 30, 46, 54, 91, 95, 100, 112, 126, 130, 154, 161, 179, 237, 240, 260, 281, 283, 286, 289, 320, 322, 354, 355, 386, 401, 431, 490, 499, 566, 581, 591, 662, 727, 733, 851], "ζ = 1": [40, 47, 52, 69, 88, 92, 105, 113, 114, 127, 158, 167, 175, 236, 242, 261, 272, 287, 289, 291, 313, 321, 349, 363, 387, 398, 443, 478, 493, 563, 583, 590, 666, 727, 732, 851]}, "(0, 0, ζ)": {"ζ = 0": [0, 0, 0, 54, 78, 94, 95, 112, 127, 131, 155, 160, 164, 233, 243, 250, 256, 288, 304, 315, 325, 336, 342, 366, 384, 397, 446, 478, 509, 567, 570, 580, 663, 686, 792, 828], "ζ = 1/4*": [40, 46, 58, 74, 85, 90, 95, 106, 123, 125, 157, 157, 171, 226, 250, 250, 257, 295, 296, 311, 311, 338, 356, 372, 383, 403, 454, 473, 509, 552, 570, 579, 658, 675, 801, 825], "ζ = 1/2": [59, 59, 62, 62, 97, 97, 105, 105, 120, 120, 152, 152, 206, 206, 249, 249, 280, 280, 291, 291, 327, 327, 374, 374, 396, 396, 465, 465, 520, 520, 575, 575, 660, 660, 814, 814]}}, "density_of_states": {"bin_width_cm-1": 50, "percent_of_modes": [2, 11, 12, 8, 10, 9, 6, 10, 5, 5, 5, 2, 6, 4, 0, 0, 2, 3, 0], "percent_imaginary": 0.1}, "mean_frequency_cm-1": null, "zero_point_energy_meV_per_atom": null, "vibrational_entropy_J_per_K_mol_atoms": null, "isochoric_heat_capacity_J_per_K_mol_atoms": null}, "measured": ["Measured on LaTaO4 (P21/c): highest zone-centre phonon 832 cm⁻¹ (polycrystal, 97.5% dense, infrared reflectivity fit)."], "structure": {"cell": {"a": 3.952, "b": 14.707, "c": 5.649}, "sites": [["La", "4a", 0, 0.1712, 0], ["Ta", "4a", 0, 0.4148, 0.0473], ["O", "4a", 0, 0.0865, 0.5801], ["O", "4a", 0, 0.301, 0.2536], ["O", "4a", 0, 0.3367, 0.7804], ["O", "4a", 0, 0.4692, 0.3901]], "relaxed_in": "r²SCAN", "starting_structure": "a measured one from the Crystallography Open Database"}, "ground_state": {"method": "r²SCAN", "program": "our DFT code", "energy_above_hull_meV_per_atom": 0, "magnetic_order": "none"}, "notes_on_the_results": {"notes": ["There are imaginary modes at 1 of the 12 wavevectors that were calculated. The lowest calculated mode is 23i cm⁻¹ at q = (1/2, 1/2, 0). It has 63% of its kinetic energy on O and 36% on La. O moves furthest. So the crystal would probably distort at 0 K, unless zero-point motion prevents it. Heat can make such a structure stable, which harmonic phonons can't show.", "The sums over the modes don't count as values, since they need every mode to be real. With every imaginary mode taken as a real one of the same size, the sums over the zone give a mean frequency of 330 cm⁻¹, a zero-point energy of 61.4 meV per atom, and at 298 K an entropy of 22.8 and a heat capacity of 19.6 J/(K·mol of atoms)."]}, "run_times": {"this_property": ["Our DFT code, r²SCAN single point, 115 runs: from 15 s (12 atoms, 48 k-points) to 64 s (36 atoms, 16 k-points) on 4 vCPUs (Intel Xeon), summing to 64 min.", "Our DFT code, r²SCAN single point, 63 runs (72 atoms): from 14 s to 50 s (both of those: 8 k-points) on 16 vCPUs, summing to 31 min.", "Our DFT code, r²SCAN DFPT permittivity and Born charges with their ground state (12 atoms, 48 k-points, further k-points of its own for the field's response): 29 s on 4 vCPUs (Intel Xeon 6975P-C).", "phonopy, phonon spectrum and thermal properties from given force constants (12 atoms): 4 s on 4 vCPUs (AMD EPYC).", "phonopy, phonon density of states from given force constants (12 atoms): 3 s on 4 vCPUs (AMD EPYC).", "phonopy, phonon dispersion from given force constants (12 atoms): 2 s on 4 vCPUs (AMD EPYC).", "Together these used 13 vCPU-hours."]}}